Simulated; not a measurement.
{"formula": "Sr3Al3Ge2SbO14", "space_group": "P321", "property": "point defect", "of": {"defect": "La on Sr's site"}, "method": {"name": "HSE06 supercell at one k-point, with the atoms held where r²SCAN left them after a search in PBEsol, and corrected for its size", "program": "VASP 6.6.1, with our DFT code for the band gap and the permittivities, and pydefect 0.10.1 for the correction"}, "notes": ["Charges from +1 to −1 were calculated, in a supercell of 69 atoms whose images lie 9.7 Å apart. There, at one mean-value k-point, away from Γ, VASP relaxed eleven defect structures with PBEsol, and then, with r²SCAN, the best at each charge that the defect held. A relaxation stops, often at its first step in the second functional, once it is predicted to gain under 4 meV more in the first or 8 meV in the second, and that gain is counted. One that runs out of steps may have up to 50 meV left. The size correction (after Kumagai and Oba) uses a static permittivity of 9.5 to 12.5 by axis.", "Where La has a partly filled d or f shell, its levels are less sure, since its structures and spins come from semilocal functionals, and a hybrid too can misplace such a shell.", "This La has its usual valence at a charge of +1, so at −1 the last electrons may be trapped on the host's atoms beside it. Only the nearest neighbours are listed, so longer bonds may be left out.", "The remaining notes are on the crystal's structure and ground state.", "The gap in r²SCAN is typically 20 to 30% too narrow, by our tests."], "caution": "Some of these results are doubtful; see the notes after them.", "values": {"host_band_gap_eV": 5.47, "stable_charges": null, "transition_levels": [{"charges": "+1/-1", "above_valence_band_eV": null, "below_conduction_band_eV": null}]}, "structure": {"cell": {"a": 8.311, "c": 5.051}, "sites": [["Sr", "3e", 0.4259, 0, 0], ["Al", "3f", 0.7512, 0, 0.5], ["Ge", "2d", "1/3", "2/3", 0.4771], ["Sb", "1a", 0, 0, 0], ["O", "2d", "1/3", "2/3", 0.8167], ["O", "6g", 0.0968, 0.2195, 0.7633], ["O", "6g", 0.1586, 0.6998, 0.334]], "relaxed_in": "r²SCAN", "starting_structure": "a calculated one from the Materials Cloud three-dimensional crystals database, as copied in the data set Massive Atomic Diversity"}, "ground_state": {"method": "r²SCAN", "program": "our DFT code", "energy_above_hull_meV_per_atom": 0, "magnetic_order": "none"}, "notes_on_the_results": {"notes": ["VASP then ran HSE06 on three of the defect's structures and on the perfect cell, with the atoms held. Those are the states that were stable in r²SCAN or might become so, with any other spin that lay lowest in PBEsol but that neither of the two could hold, and the hybrid hasn't tested any other charge. The valence-band top is the perfect cell's highest level, moved by r²SCAN's step from its k-point to the true top, and the gap of 5.5 eV is HSE06's by our DFT code. These values leave out spin–orbit coupling, which hardly changes the ground state's gap.", "As the Fermi level rises through the gap, the defect's charge seems to go from +1 to −1. (+1/−1) isn't settled: at a charge of 0, the study in r²SCAN, with self-interaction taken out, traps its electron, and the hybrid binds it less than that study does, and by under 0.6 eV if at all, on a structure from that study. Whatever that state's energy, the charges +1 and −1 cross 4.65 eV above the valence-band top and 0.82 eV below the conduction-band bottom, so the donor level is at least that deep. The charge of −1 may not be stable at all, since the state at a charge of 0 may lie lower.", "Counting from the valence-band top, the study from r²SCAN's energies, in the same gap, has (+1/0) at 4.52 eV; (0/−1) at 4.71 eV. That study's energy at a charge of 0 isn't plain r²SCAN's, whose self-interaction tends to spread a carrier. The trapped electron's energy is taken from its orbital, as calculated in the same structure without that carrier. Not all of that study's levels are settled.", "At a charge of +1, it has 8 O at 2.46 to 2.84 Å, where Sr had 8 O at 2.53 to 2.91 Å. At a charge of −1, it has 8 O at 2.29 to 2.89 Å, where Sr had 8 O at 2.53 to 2.91 Å, and 2 O atoms have moved 0.8 Å off their sites.", "At a charge of −1, HSE06 leaves a force of 0.8 eV/Å, net of any in the perfect cell, on an atom, so that state might gain up to some tenths of an eV by relaxing. With self-interaction taken out, the study in r²SCAN traps an electron 0.95 eV from the conduction-band bottom, at a charge of 0. Methods can differ by half an eV or more on such a carrier, even on one structure.", "These further numbers aren't settled. A state at a charge of 0 isn't counted, since a carrier is bound less than in r²SCAN with its self-interaction taken out. If it is counted, then by HSE06's own states, at +1, 0 and −1, the metastable (+1/0) lies 0.20 eV below the conduction-band bottom.", "HSE06 often makes so wide a gap too narrow, by a few tenths of an eV or, in the widest, by over 2 eV, so levels may lie further from one edge or both than is given, and one just inside the true gap may be missed."], "on_the_method": {"known_error": "Twenty donors' levels were 0.13 eV from measured ones on average, but the eight deeper than 0.1 eV were 0.3 off and the worst 1.2."}}, "run_times": {"this_property": ["Our DFT code, r²SCAN single point (23 atoms, 36 k-points): 21 s on 4 vCPUs (Intel Xeon Platinum 8259CL).", "Our DFT code, HSE06 single point with band energies (23 atoms, 36 k-points, bands at 2 k-points): 74 s on 16 vCPUs (AMD EPYC).", "Our DFT code, r²SCAN single point with band energies (23 atoms, 72 k-points, bands at 4 k-points): 18 s on 4 vCPUs (AMD EPYC).", "Our DFT code, r²SCAN DFPT Γ-point phonons, permittivity and Born charges with their ground state (23 atoms, 36 k-points, further k-points of its own for the field's response): 71 s on 16 vCPUs (AMD EPYC).", "pydefect, finite-size charge corrections, 16 runs: 2 to 3 s each on 4 vCPUs (AMD EPYC), summing to 46 s.", "Its runs, timed or not, include those on the perfect crystal, and the semilocal search for the defect's structures."]}}